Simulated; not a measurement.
{"formula": "MgGeN2", "space_group": "Cm", "property": "point defect", "of": {"defect": "N vacancy", "site": ["N", "2a", 0.4428, 0, 0.7956]}, "method": {"name": "r²SCAN supercell at one k-point, searched from several starting structures in PBEsol, corrected for its size, and set against HSE06's band edges", "program": "VASP 6.6.1, with our DFT code for the band edges and the permittivity, and pydefect 0.10.1 for the correction", "known_error": "Seven anion vacancies' levels were 0.6 eV from measured ones on average; formation energies were 0.5 eV off for Schottky and Frenkel pairs, nearly all in halides, and a like calculation of neutral oxygen vacancies was 0.8 eV off."}, "notes": ["The remaining notes are on the crystal's structure and ground state.", "The gap in r²SCAN is typically 20 to 30% too narrow, by our tests."], "caution": "Some of these results are doubtful; see the notes after them.", "structure": {"cell": {"a": 10.547, "b": 3.149, "c": 5.738, "beta": 98.56}, "sites": [["Mg", "2a", 0, 0, 0], ["Mg", "2a", 0.2491, 0, 0.7536], ["Ge", "2a", 0.4955, 0, 0.5144], ["Ge", "2a", 0.7463, 0, 0.2661], ["N", "2a", 0.2004, 0, 0.0944], ["N", "2a", 0.4428, 0, 0.7956], ["N", "2a", 0.6728, 0, 0.5405], ["N", "2a", 0.9296, 0, 0.3325]], "relaxed_in": "r²SCAN", "starting_structure": "a calculated one from the Alexandria database"}, "values": {"host_band_gap_eV": 2.76, "stable_charges": [1, 0], "further_charges_may_be_stable": true, "transition_levels": [{"charges": "+1/0", "above_valence_band_eV": 2.54, "below_conduction_band_eV": 0.22}], "formation_energy_with_fermi_level_at_valence_band_top_eV": {"+1": -0.21, "0": 2.33}, "formation_energy_with_fermi_level_in_mid_gap_eV": 1.17, "growth_for_these_energies": {"chemical_potentials_from_elements_at_0_K_eV": {"N": -0.75}, "in_equilibrium_with": ["elemental Ge", "solid Mg₃N₂ from the Materials Project"]}, "unpaired_electrons": {"+1": 0, "0": 1}, "capture_of_a_carrier": {"charge_before": 0, "captures": "hole", "zero_phonon_line_eV": 2.54, "relaxation_energy_eV": 0.59, "mean_phonon_energy_meV": 60, "huang_rhys_factor": 9.9, "classical_barrier_to_nonradiative_capture_eV": 1.6, "emission_peak_if_radiative_eV": 1.95, "emission_width_at_300_K_eV": 0.49}}, "ground_state": {"method": "r²SCAN", "program": "our DFT code", "energy_above_hull_meV_per_atom": 99, "magnetic_order": "none"}, "notes_on_the_results": {"notes": ["Charges from +3 to −1 were calculated, in a supercell of 80 atoms whose images lie 10.5 Å apart. There, at one mean-value k-point, away from Γ, VASP relaxed eleven defect structures with PBEsol, and then, with r²SCAN, the best at each charge that the defect held. A relaxation stops, often at its first step in the second functional, once it is predicted to gain under 4 meV more in the first or 8 meV in the second, and that gain is counted. One that runs out of steps may have up to 50 meV left. The size correction (after Kumagai and Oba) uses a static permittivity of 7.8 to 10.1 by axis. Of three sites it is on the one that is lowest at a charge of +3, by 0.76 and 1.21 eV in PBEsol. Its other charges were started only there, and on another site its levels may differ. Of the four sites that N has, only three were calculated.", "Aligned by the mean electrostatic potential, HSE06's valence-band top lies 0.62 eV below r²SCAN's, and its conduction-band bottom 0.19 eV above r²SCAN's, whose gap is 1.94 eV with the supercell's settings. Unless it is said below, a deep level stays put while those edges move, so its depth changes by that edge's shift.", "At a charge of +1, its nearest Ge (at first 1.78 Å away) moves about 0.15 Å inwards, and its 3 nearest Mg (at first 2.01 Å away) move about 0.1 Å outwards. At a charge of 0, with one unpaired electron and 55% of the atoms' spin on one Ge, two Mg and two N, its nearest Ge (at first 1.78 Å away) moves about 0.1 Å inwards, and its 3 nearest Mg (at first 2.01 Å away) move by under 0.05 Å on average.", "By these energies the crystal can't form from N₂ at 1000 K and 1 bar (−1.03 eV for N), so the growth that needs the least of that gas is taken, whether or not it is the best.", "At a charge of 0 the defect can capture a hole from the valence-band top, which frees 2.54 eV. The atoms then move, by 1.7 amu^½ Å in mass-weighted distance, and give 0.59 eV to phonons, so the emission peaks at 1.95 eV. Of that relaxation, 0.18 eV is the correction for the cell's size, mostly for the ions' polarisation beyond it. The motion and its forces are only those within the cell. By the forces that set off that motion, the phonons' mean energy is 60 meV, and so the Huang–Rhys factor is 9.9. That makes the band 0.44 eV wide at half its height in the cold, and 0.49 eV at 300 K. The two states' parabolas cross 1.6 eV up, which is the classical barrier to capture without light. Any error in HSE06's gap passes into these energies. Stiff modes rule the phonons' mean energy, so the Huang–Rhys factor is a lower bound. The hole is taken from its band's edge, though by this method it first traps itself in this crystal, by 0.17 eV, which would lower the zero-phonon line by as much. In our tests in GaN, this method's emission peaks were 0.15 to 0.9 eV too low.", "A separate search, for the crystal's doping limits, found this defect lower, with a formation energy at the valence-band top of 3.98 eV at a charge of −1, though perhaps on another site. So a stable charge or a level may be missing or wrong here.", "These numbers aren't settled, and are only for information. With the Fermi level at the valence-band top, the formation energy came out at 5.74 eV at a charge of −1.", "With the Fermi level less than 0.21 eV above the valence-band top its energy is below zero, so it would form until it had pushed the Fermi level back.", "HSE06 often makes so wide a gap too narrow, by a few tenths of an eV or, in the widest, by over 2 eV, so levels may lie further from one edge or both than is given, and one just inside the true gap may be missed. The edges' error also passes into the formation energies of charged states, and of those with a shallow or localised carrier.", "The remaining notes are on the crystal's structure and ground state.", "The crystal lies 99 meV per atom above another structure of this formula, one from the Materials Project in space group Pna2_1."]}, "run_times": {"this_property": ["Our DFT code, r²SCAN single point (8 atoms, 96 k-points): 9 s on 4 vCPUs (Intel Xeon).", "Our DFT code, HSE06 single point with band energies (8 atoms, 96 k-points, bands at 2 k-points): 14 min on 16 vCPUs (Intel Xeon).", "Our DFT code, r²SCAN single point with band energies (8 atoms, 225 k-points, bands at 4 k-points): 12 s on 4 vCPUs (Intel Xeon).", "Our DFT code, r²SCAN DFPT Γ-point phonons, permittivity and Born charges with their ground state (8 atoms, 160 k-points, further k-points of its own for the field's response): 42 s on 16 vCPUs (Intel Xeon).", "pydefect, finite-size charge corrections, 13 runs: 2 to 4 s each on 4 vCPUs, summing to 34 s.", "Its runs, timed or not, include those on the perfect crystal, and any on an element, but not those behind its hull of competing phases."]}}